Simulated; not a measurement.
{"formula": "Am6TeO12", "space_group": "R-3", "property": "electric field gradients and quadrupole couplings", "method": {"name": "r²SCAN", "program": "dft", "known_error": "In our tests on 74 crystals, none a known magnet or with a U, 83 quadrupole couplings lay typically 10% from the measured ones, but small ones can be far off, and in four salts with nearly degenerate d orbitals Fe's Mössbauer splittings were mostly 1.6 to 3 times too large."}, "notes": ["The gradients are for atoms at rest. Vzz is the tensor's principal value of largest size. A coupling is the size of eQVzz/h, for the isotope's tabulated quadrupole moment Q (Stone, IAEA, INDC(NDS)-0833, 2021). A site's number counts its element's sites in the structure's order.", "Spin–orbit coupling is left out, which can move the gradients at and beside Am and Te. In our tests it moved some heavy elements' by next to nothing, and Bi's in Bi₂Se₃ by over half.", "The gradients are those of the magnetic state, whose order, uneven filling of the orbitals or slight distortion can give a site a gradient or an asymmetry that the structure's symmetry forbids. Where it makes a site's atoms differ, the largest is given. An NQR line leaves out the hyperfine field of that order, which would split it.", "The remaining notes are on the crystal's structure and ground state.", "Nearly all the compounds of Am from which the hull is built are copies of like elements' compounds, so a missing competing phase is likelier than usual.", "A partly filled 5f shell has several states in r²SCAN, and a calculation can end in one that is up to 0.1 eV per atom above the lowest, with another gap and another ranking of the magnetic orders. In our tests against measurement, r²SCAN bound trivalent americium too weakly, by about 0.8 eV for each Am atom, and tetravalent by 0.4. So it can make americium divalent where it really isn't.", "The ground state's moments on americium are the spins alone, without the orbital moments that spin–orbit coupling brings. In trivalent americium, the usual kind, the orbital moment cancels the spin, so americium may really have no moment.", "r²SCAN puts the filled 5f levels of americium too high and the empty ones too low, so the real gap may be much wider than r²SCAN's, as it was by 1.5 to 2 eV in our tests of three dioxides.", "The ground state's two gaps alone don't show whether spin–orbit coupling has inverted the bands.", "r²SCAN can choose the wrong magnetic order, or give one to a crystal that really has none."], "structure": {"cell": {"a": 10.043, "c": 9.704}, "sites": [["Am", "18f", 0.0469, 0.2562, 0.6508], ["Te", "3a", 0, 0, 0], ["O", "18f", 0.032, 0.2265, 0.4019], ["O", "18f", 0.0433, 0.1824, 0.8921]], "relaxed_in": "r²SCAN", "starting_structure": "a guess, made by putting other elements into another crystal's structure, with its cell estimated from like compounds, by learned potentials and a fit to DFT's volumes"}, "values": {"sites": {"Am": {"Vzz_1e21_V_per_m2": null}, "Te": {"Vzz_1e21_V_per_m2": 3.92, "asymmetry": 0.0}, "O1": {"Vzz_1e21_V_per_m2": 0.62, "asymmetry": 0.34, "Vzz_axis": "at 70° to its shortest bond (to Am)", "isotope": "17O", "quadrupole_coupling_size_MHz": 0.382, "highest_NQR_line_MHz": 0.112}, "O2": {"Vzz_1e21_V_per_m2": 10.6, "asymmetry": 0.1, "Vzz_axis": "towards a neighbouring Te", "isotope": "17O", "quadrupole_coupling_size_MHz": 6.54, "highest_NQR_line_MHz": 1.96}}}, "ground_state": {"method": "r²SCAN", "program": "dft", "energy_above_hull_meV_per_atom": 35, "magnetic_order": "ferromagnetic"}, "notes_on_the_results": {"notes": ["In 10²¹ V/m², Vzz comes out as −28.1 (asymmetry 0.60) at Am. That isn't given as a value, since the f shell may be partly filled, and this calculation can't be relied on for which of its orbitals are filled.", "By Löwdin's projections, O1's p orbital along the axis of Vzz holds 1.62 electrons, and the two across it 1.62 each on average; O2's p orbital along the axis of Vzz holds 1.48 electrons, and the two across it 1.75 each on average. These counts move charge from anions to cations, so they compare only between sites with like neighbours, and to about 0.03 electron. In our tests such counts followed large changes of a gradient, but not always those of about 10%."]}, "run_times": {"this_property": ["r²SCAN single point with electric field gradients, 2 runs (19 atoms, spin-polarised): 77 s (320 k-points) and 3.4 min (800 k-points) on 16 vCPUs (Intel Xeon).", "r²SCAN single point (19 atoms, 8×8×8 k-mesh, spin-polarised): 2.8 min on 16 vCPUs (Intel Xeon).", "Together these used 2.0 vCPU-hours."]}}